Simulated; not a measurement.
{"formula": "NbFeRuZn", "space_group": "I-4m2", "property": "optical response and colour of a metal", "method": {"name": "r²SCAN", "program": "dft", "known_error": "In our tests on 21 metals, its reflectance near 633 nm missed the measured one by 4 percentage points in the median, but by 19 to 28 in copper, TiN and AuAl₂, and in an earlier test by 38 in VN."}, "notes": ["The spectrum is that of independent particles, without local fields or spin–orbit coupling. The free electrons' damping isn't calculated, but taken as 0.1 eV. The transitions between bands are smeared by 0.1 eV, and their lifetimes, which would smooth peaks and dips, are left out.", "A reflectance is a flat surface's at normal incidence, and the colour is that of its mirror reflection in daylight. They and ε are means over polarisations. The film is free-standing and has that mean ε, and the sunlight is AM1.5G. The sphere is far smaller than the wavelength, and a value for a range is a mean over photon energy. The dip is the lowest clear local minimum from 390 to 750 nm, and its place is only rough.", "These are the figures of the magnetic order that is given, and can change much with that order. The plasma energy and colour can be far off if the moments are false.", "The lowest plasmon is taken as the first energy at which ε₁ rises through zero with an ε₂ under 2, or under 5 if that zero is sharp. The strongest peak of energy loss can lie far higher. Over 8 eV ε₁ often grazes zero, so the plasmon can be many eV wide, and another zero could have counted. Its energy hasn't been tested against measurement.", "The remaining notes are on the crystal's structure and ground state.", "r²SCAN puts the magnetic metals Cr, Fe and Co too low in energy beside many of their compounds, so one that has been made can seem unstable, most of all where that element is among its competing phases.", "r²SCAN can give a metal moments that are too large, or that the real one lacks, and can choose the wrong order."], "structure": {"cell": {"a": 4.382, "c": 5.911}, "sites": [["Nb", "2a", 0, 0, 0], ["Fe", "2c", 0, 0.5, 0.25], ["Ru", "2d", 0, 0.5, 0.75], ["Zn", "2b", 0, 0, 0.5]], "relaxed_in": "r²SCAN", "starting_structure": "a calculated one from the Open Quantum Materials Database"}, "values": {"unscreened_plasma_energy_of_free_electrons_eV": 2.61, "least_unscreened_plasma_energy_over_polarisations_eV": 2.52, "polarisation_of_plasmon_and_onset": "none, as they are those of the mean ε", "lowest_plasmon_eV": 15.48, "interband_onset_eV": null, "reflectance_percent": {"450 nm": 55, "550 nm": 52, "633 nm": 55, "650 nm": 55}, "permittivity_at_633_nm": {"ε1": 4.6, "ε2": 25}, "dip_in_reflectance": {"wavelength_nm": 540, "reflectance_percent": 52}, "interband_ε2": {"0.5 eV": 76, "0.75 eV": 60, "1 eV": 51, "1.25 eV": 42, "1.5 eV": 30, "2 eV": 25, "3 eV": 26, "5 eV": 9.7}, "colour_CIELAB": {"L*": 78, "a*": 3, "b*": -2, "C*": 4}, "sunlight_absorbed_by_an_opaque_piece_percent": 41, "daylight_through_a_10_nm_film_percent": 19, "width_of_hyperbolic_range_eV": 0.0, "absorption_of_a_small_sphere_in_water_um2_per_um3": {"400 to 700 nm": 9.7, "700 to 1350 nm": 4.1}, "mean_interband_ε2_from_800_to_2500_nm": 50}, "ground_state": {"method": "r²SCAN", "program": "dft", "energy_above_hull_meV_per_atom": 122, "magnetic_order": "antiferromagnetic"}, "notes_on_the_results": {"notes": ["The free electrons' plasma energy is 2.61 eV (2.5 across c and 2.8 along c). The mean ε₁ first rises through zero at 0.19 eV, but with an ε₂ of 206 that is too damped to count as a plasmon. The lowest zero that is sharp, or has little loss, is the plasmon at 15.48 eV.", "The mean ε₂ of the transitions between bands is already over 1 at 0.3 eV, the lowest energy that is looked at, so no onset is given. A clear window, in which it stays under 1 just above the plasmon, is looked for only where the plasmon lies under 5 eV.", "At 633 nm, depending on the polarisation, it reflects 57% across c and 52% along c, a contrast of 5 points.", "The absorption of a small sphere of it in water has no strong, clear peak between 0.5 and 5 eV, but rises to 52 μm² per μm³ by 5 eV. The sphere's plasmon needs ε₁ near −3.5 and a small ε₂.", "From 0.38 eV to 0.66 eV, ε₁ is negative for one polarisation and positive for another, and that is the widest of several such stretches. But to count as hyperbolic it has to be larger in size than ε₂ in both, and no such range is 0.05 eV wide. Within that stretch it comes nearest at 0.53 eV, where ε is 12 + 78i across c and −12 + 74i along c.", "The remaining notes are on the crystal's structure and ground state.", "The crystal's relaxation began in space group F-43m with 4 atoms in the primitive cell, and didn't keep that symmetry."]}, "run_times": {"this_property": ["r²SCAN single point with independent-particle optics (8 atoms, 768 k-points, 384-point k-mesh for the optics, 124 bands, k·p interpolation between the k-points, spin-polarised): 3.2 min on 4 vCPUs (Intel Xeon)."]}}